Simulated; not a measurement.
{"formula": "NdB4", "space_group": "P4/mbm", "property": "relaxed structure and ground state", "method": {"name": "revPBE+D3", "program": "our DFT code", "in_general": "The crystal is relaxed with density functional theory in our DFT code, a plane-wave PAW code, using revPBE+D3, with spin. That is revPBE, a GGA functional, with the D3(BJ) correction for dispersion forces. DFT starts from a learned potential's guess (PET-MAD or PET-OMat) where that lies near the starting structure, and from the starting structure too where the guess goes far. A few collinear magnetic orders are tried wherever a moment survives, and the relaxation keeps the starting symmetry unless such an order lowers it. All this is at 0 K, for perfectly ordered crystals, without zero-point energy, spin–orbit coupling or a Hubbard U.", "caveats": ["Holding 4f in the core can leave false steps in formation energy against La and Lu, which keep it in the valence. We haven't measured them in revPBE+D3. A frozen 4f shell overstates the lanthanides' contraction. In our r²SCAN tests against measured cells, insulators' volumes were typically 2% too large with Pr or Nd and 1 to 2% too small with Dy to Tm, against 0.5% too large with Y, La or Lu.", "Our PAW files hold the 4f electrons of Nd in the core, as those of a trivalent ion, so its 4f moments and levels are left out unless a method treats that shell by name."]}, "notes": ["Nd is calculated as trivalent, with its 4f electrons held in the core, so their moment and levels are left out. Its PAW file is pslibrary's, regenerated by Quantum ESPRESSO 7.5's atomic code with an added f projector that was set by agreement with VASP.", "Holding 4f in the core can leave false steps in formation energy against La and Lu, which keep it in the valence. We haven't measured them in revPBE+D3. A frozen 4f shell overstates the lanthanides' contraction. In our r²SCAN tests against measured cells, insulators' volumes were typically 2% too large with Pr or Nd and 1 to 2% too small with Dy to Tm, against 0.5% too large with Y, La or Lu."], "values": {"volume_Å3_per_atom": 10.47, "density_g_per_cm3": 5.95, "formation_energy_eV_per_atom": -0.614, "band_gap_eV": 0.0, "magnetic_order_without_4f_moments": "none"}, "structure": {"cell": {"a": 7.164, "c": 4.08}, "sites": [["Nd", "4g", 0.1824, 0.6824, 0], ["B", "4e", 0, 0, 0.2045], ["B", "4h", 0.4122, 0.9122, 0.5], ["B", "8j", 0.0393, 0.1749, 0.5]], "relaxed_in": "revPBE+D3", "starting_structure": "a measured one from the Crystallography Open Database", "before_relaxation": {"space_group": "P4/mbm", "cell": {"a": 7.178, "c": 4.1}, "sites": [["Nd", "4g", 0.1831, 0.6831, 0], ["B", "4e", 0, 0, 0.2053], ["B", "4h", 0.4114, 0.9114, 0.5], ["B", "8j", 0.0392, 0.1749, 0.5]]}}, "measured": ["Measured at an unlisted temperature: a = 7.178 Å and c = 4.100 Å (Journal of Alloys and Compounds 316, 4, 2001; COD 1511491). The relaxed volume is 0.9% smaller. In the measured cell, the relaxed fractional coordinates put every atom within 0.01 Å of its measured place."], "notes_on_the_results": {"notes": ["Relaxed NdB₄: space group P4/mbm, 20 atoms in the primitive cell, 10.47 Å³ per atom, 5.95 g/cm³", "Neighbours: Nd has 18 B at 2.75 to 3.10 Å and 5 Nd (1 at 3.70 and 4 at 3.71 Å). B1 has 5 B (1 at 1.67 and 4 at 1.76 Å) and 4 Nd at 2.75 Å. B2 has 3 B (2 at 1.73 and 1 at 1.78 Å) and 6 Nd (4 at 2.89 and 2 at 3.10 Å). B3 has 5 B (1 at 1.73, 2 at 1.76 and 2 at 1.82 Å) and 4 Nd (2 at 2.78 and 2 at 2.85 Å).", "Formation energy: −0.614 eV per atom, from double hcp Nd (space group P6_3/mmc) and α-rhombohedral B (space group R-3m).", "Magnetism: no moments survive from a start with parallel spins. Nd's 4f moment is left out, since its 4f electrons are held in the core.", "Band gap (revPBE+D3): none, so it is a metal. Its electrons could fill whole bands, but these overlap the next by at least 0.81 eV. The density of states at the Fermi level, averaged over about 0.1 eV, is 0.09 per eV per atom."]}, "run_times": {"this_calculation": ["The learned potential PET-OMat, first guess at the structure, which DFT may not use (20 atoms): 8 s on 4 vCPUs (AMD EPYC).", "Our DFT code, revPBE+D3 single point, 4 runs (20 atoms): from 3 s (160 k-points, light settings) to 7 s (400 k-points) on 4 vCPUs (AMD EPYC), summing to 22 s.", "Our DFT code, revPBE+D3 relaxation (20 atoms, 180 k-points, 6 steps): 8 s on 16 vCPUs (AMD EPYC).", "Our DFT code, revPBE+D3 single point with band energies (20 atoms, 216 k-points, bands at 128 k-points): 4 s on 16 vCPUs (AMD EPYC).", "s-dftd3, D3 dispersion energies at several volumes (20 atoms): 1 s on 4 vCPUs (Intel Xeon).", "Together these used 5.3 vCPU-minutes."]}}